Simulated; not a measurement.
{"material": "amorphous SiO₂/largely crystalline HfO₂ with an oxide layer of 75% Ge and 25% Y", "family": "dipole layers between amorphous silica and largely crystalline hafnia", "design": {"dopant": "Ge", "codopant": "Y", "share": 25}, "added_cations_1e14_per_cm2": {"Ge": 5.44, "Y": 1.81}, "method": "Learned potentials made this structure. NEP89 quenched the two films, and PET-MAD relaxed them, and then, with every mass set to 25 u, melted the middle of the stack at 5000 K, held it at 3200 K for 4.5 ps, cooled it to 1400 K in 9 ps and then to 100 K, and relaxed it. r²SCAN at 500 eV (PAW, Γ point, dipole correction) then relaxed it for up to 12 steps, towards 0.12 eV/Å. Atoms tagged 0 stayed where the potentials put them, and those tagged 2 moved as one body. The undoped stacks' and crystalline oxides' values were calculated beforehand in the DFT code, with the same PAW files. A threshold shift is the vacuum step of a blank, which is the same stack with a layer of HfO₂, less this stack's.", "check_against_measurements": "This method missed its check: for six elements, differences between mean shifts were 0.32 V off, where 0.25 was allowed and predicting no change gives 0.44. That supports a large change's direction, and not its size. The other quantities are unchecked. No measured shift was compared for Ge. Measured with Y alone, in other stacks: −0.14 V for 0.1 nm of its oxide, and −0.22 V for 0.7 nm (Zheng et al., IEEE Transactions on Electron Devices, 2022).", "limits": "There is no silicon channel, gate metal or fixed charge, and the layer was put at the interface by hand. The potentials have no explicit long-range electrostatics. PET-MAD's energies favour large dipoles more than r²SCAN's do, so it probably exaggerates differences between layers. The slab's free faces can set its gap. The melt's height is fixed by an assumed volume for each oxide, which the added thickness mostly repeats.", "note": "This is one small glass. Its step scatters from glass to glass by 0.6 to 1.2 V, depending on the layer, so only the mean of many is a prediction. A state's shares are as the DFT code divides it among the atoms, and another division would give other shares.", "zero_of_the_shifts": "The blank only adds HfO₂ to HfO₂, which should shift nothing, yet its vacuum step lies 0.26 ± 0.05 V from that of the stack with no layer, for an unknown cause. So the zero of these shifts is unsure by about that much, and those from the blank were mostly more negative than the measured ones. This layer's mean shift is negative from the blank and positive from the stack with no layer, so the calculation doesn't show which way it moves a threshold.", "threshold_shift_of_all_cells_V": {"mean": -0.084, "standard_error": 0.071, "cells": 126, "mean_from_the_stack_with_no_layer": 0.177}, "r2SCAN": {"vacuum_step_hafnia_less_silica_eV": -1.447, "slab_gap_eV": 3.988, "highest_filled_state_shares": {"O": 0.93, "Si": 0.07, "Hf": 0.0, "Ge": 0.0, "Y": 0.0}, "lowest_empty_state_shares": {"O": 0.39, "Si": 0.0, "Hf": 0.59, "Ge": 0.02, "Y": 0.0}, "threshold_shift_V": -0.23, "largest_force_left_eV_per_angstrom": 0.077, "dopants": {"Ge": {"effective_coordination_number": 4.38, "oxygen_bond_angstrom": 1.795, "share_of_its_oxygens_on_Si": 0.24, "share_of_its_oxygens_on_Hf": 0.72}, "Y": {"effective_coordination_number": 5.41, "oxygen_bond_angstrom": 2.292, "share_of_its_oxygens_on_Si": 0.18, "share_of_its_oxygens_on_Hf": 0.82}}, "Si_O_Si_bridges": 42, "oxygens_on_one_Si": 11, "O_O_bonds": 0}, "structure_from_the_learned_potentials": {"cell_angstrom": [10.5, 10.5, 29.0], "elements": "O O O O Si O O Si Si Si O O Si O O O O Si Si O O O O O Si Si O Si O O O O O Si Si Si O Si Si Si Si O O O O O O Si O O O O O O O O O O Si Si Si O O Si O O Si O O O Si O O O Hf O O Hf O O O Hf O O Hf O Hf Hf O O O O Hf Hf Hf O O O Hf Hf O O O O O O O Hf Hf Hf Hf O O Hf Hf O O O O Hf O O Hf Hf O Hf O Hf O O O Hf O O O O O O Hf O O O O O O O O O Ge Y O Ge O O O O Ge Ge O O O Y O O Ge Ge O", "tags": "01001011111001110110111010011010100000000111001001101010000100000110111021211212122221222112111221122222221111111222111112112112121212122222121111111111111111111111111", "positions_angstrom": [[6.782, 2.084, 7.429], [6.31, 8.642, 13.205], [2.41, 1.189, 8.227], [6.141, 0.869, 5.19], [1.442, 8.047, 10.603], [6.708, 7.78, 6.458], [4.02, 8.561, 12.376], [10.483, 1.547, 11.319], [10.223, 5.699, 9.653], [5.053, 9.615, 13.09], [1.47, 4.225, 13.132], [4.824, 8.987, 5.311], [7.979, 6.825, 6.876], [5.224, 3.082, 11.608], [5.092, 5.378, 10.128], [0.148, 7.237, 10.029], [10.348, 5.186, 8.111], [2.692, 2.001, 9.63], [7.955, 7.206, 9.676], [9.706, 1.882, 7.832], [1.302, 1.993, 10.472], [6.775, 5.126, 12.195], [8.617, 5.779, 10.027], [5.014, 4.557, 7.627], [5.156, 1.509, 11.059], [10.426, 5.354, 6.496], [1.465, 5.712, 6.044], [0.161, 4.301, 12.189], [1.93, 9.095, 9.45], [2.702, 5.34, 8.322], [0.533, 4.754, 10.656], [10.083, 3.88, 5.94], [9.6, 5.375, 12.774], [9.359, 0.531, 8.666], [7.016, 2.098, 5.817], [4.957, 0.007, 5.918], [5.346, 5.989, 5.368], [6.513, 0.741, 8.286], [1.21, 9.049, 7.95], [5.143, 7.518, 5.978], [9.977, 2.309, 6.286], [6.882, 7.994, 10.4], [0.142, 0.591, 12.621], [2.209, 5.731, 16.138], [9.336, 6.486, 6.001], [7.905, 10.429, 8.305], [3.674, 1.12, 10.56], [2.366, 6.455, 7.195], [0.948, 1.643, 5.951], [5.45, 0.457, 12.25], [6.14, 1.245, 9.787], [7.331, 5.355, 7.065], [1.112, 8.716, 12.021], [8.602, 1.874, 5.477], [3.493, 3.408, 9.448], [1.222, 7.476, 7.74], [6.362, 3.542, 5.416], [3.753, 7.246, 6.841], [2.174, 0.802, 6.631], [3.395, 7.072, 12.41], [5.979, 4.816, 6.346], [10.334, 9.829, 8.225], [5.356, 10.391, 7.516], [4.13, 4.898, 8.943], [1.809, 9.721, 6.602], [2.586, 6.957, 11.004], [5.34, 4.72, 11.629], [3.577, 0.885, 5.81], [9.475, 0.855, 10.244], [4.148, 5.554, 12.461], [7.744, 8.34, 13.831], [8.545, 7.534, 8.196], [7.7, 5.709, 21.984], [0.818, 5.507, 18.629], [2.448, 6.828, 22.28], [2.497, 6.998, 20.174], [2.631, 6.92, 13.859], [9.45, 1.576, 22.282], [0.14, 10.194, 18.623], [7.697, 8.235, 21.792], [8.063, 7.771, 17.75], [4.198, 4.244, 23.38], [4.19, 2.988, 21.797], [5.948, 8.201, 23.743], [2.447, 1.579, 22.282], [5.747, 0.133, 17.206], [5.95, 6.827, 22.275], [4.197, 9.494, 23.378], [2.45, 5.394, 23.81], [4.234, 4.239, 17.706], [3.508, 2.885, 15.41], [0.695, 8.234, 21.794], [4.145, 8.178, 19.62], [2.043, 0.678, 18.454], [4.125, 2.945, 19.559], [5.951, 5.393, 23.804], [0.696, 2.985, 21.799], [5.874, 1.654, 20.03], [4.3, 0.933, 16.041], [5.949, 1.577, 22.28], [9.449, 2.949, 23.752], [2.446, 8.201, 23.75], [5.948, 0.141, 23.807], [2.449, 0.143, 23.808], [4.198, 0.462, 21.988], [7.698, 2.985, 21.796], [3.788, 1.683, 18.035], [9.416, 6.08, 18.1], [7.782, 3.664, 19.886], [0.768, 3.605, 19.775], [2.74, 5.74, 18.082], [8.06, 10.343, 18.888], [5.789, 9.454, 19.565], [0.698, 9.49, 23.379], [7.699, 9.489, 23.377], [9.449, 0.14, 23.808], [2.677, 4.342, 19.682], [9.14, 1.22, 16.719], [5.914, 7.128, 20.244], [7.544, 8.175, 19.606], [9.534, 7.448, 19.971], [7.699, 0.46, 21.99], [2.846, 4.879, 14.436], [8.035, 3.083, 16.28], [9.447, 8.198, 23.746], [0.958, 8.233, 19.33], [5.757, 4.252, 19.745], [7.7, 4.243, 23.377], [9.512, 4.59, 19.906], [9.447, 5.392, 23.806], [6.53, 4.611, 16.864], [0.699, 4.242, 23.383], [2.399, 1.86, 20.183], [5.947, 2.952, 23.748], [2.555, 9.62, 19.655], [0.699, 0.458, 21.989], [0.7, 5.707, 21.99], [2.447, 2.952, 23.754], [9.45, 6.826, 22.277], [4.19, 8.237, 21.794], [0.589, 2.237, 18.291], [4.197, 5.711, 21.989], [9.419, 1.964, 20.174], [2.629, 7.825, 17.936], [4.78, 5.095, 14.897], [5.985, 2.355, 15.913], [7.563, 5.67, 19.008], [8.914, 8.694, 12.724], [9.419, 1.228, 18.52], [9.216, 9.384, 16.629], [9.887, 2.89, 11.988], [5.007, 3.827, 16.045], [7.819, 6.763, 14.276], [2.593, 10.357, 16.651], [7.969, 3.819, 14.453], [0.344, 9.15, 14.794], [6.356, 0.46, 18.783], [10.446, 9.426, 13.098], [4.718, 6.678, 18.168], [7.77, 2.453, 18.327], [4.426, 10.134, 14.509], [2.019, 8.168, 15.797], [9.222, 4.527, 16.922], [0.159, 7.754, 17.403], [5.909, 5.391, 18.346], [7.996, 5.233, 13.456], [7.913, 9.294, 15.086]]}, "structure_after_r2SCAN": {"cell_angstrom": [10.5, 10.5, 29.0], "elements": "O O O O Si O O Si Si Si O O Si O O O O Si Si O O O O O Si Si O Si O O O O O Si Si Si O Si Si Si Si O O O O O O Si O O O O O O O O O O Si Si Si O O Si O O Si O O O Si O O O Hf O O Hf O O O Hf O O Hf O Hf Hf O O O O Hf Hf Hf O O O Hf Hf O O O O O O O Hf Hf Hf Hf O O Hf Hf O O O O Hf O O Hf Hf O Hf O Hf O O O Hf O O O O O O Hf O O O O O O O O O Ge Y O Ge O O O O Ge Ge O O O Y O O Ge Ge O", "tags": "01001011111001110110111010011010100000000111001001101010000100000110111021211212122221222112111221122222221111111222111112112112121212122222121111111111111111111111111", "positions_angstrom": [[6.782, 2.084, 7.429], [6.548, 8.699, 13.108], [2.41, 1.189, 8.227], [6.141, 0.869, 5.19], [1.582, 8.025, 10.546], [6.708, 7.78, 6.458], [4.264, 8.512, 12.201], [10.53, 1.529, 11.308], [10.292, 5.702, 9.654], [5.226, 9.566, 12.996], [1.661, 4.212, 13.042], [4.824, 8.987, 5.311], [7.979, 6.825, 6.876], [5.305, 3.074, 11.579], [5.181, 5.352, 10.062], [0.262, 7.22, 10.048], [10.348, 5.186, 8.111], [2.727, 1.99, 9.625], [7.96, 7.182, 9.673], [9.706, 1.882, 7.832], [1.349, 1.961, 10.472], [6.936, 5.088, 12.069], [8.698, 5.804, 10.056], [5.014, 4.557, 7.627], [5.206, 1.509, 11.048], [10.426, 5.354, 6.496], [1.465, 5.712, 6.044], [0.32, 4.287, 12.146], [1.998, 9.106, 9.402], [2.702, 5.34, 8.322], [0.628, 4.713, 10.593], [10.083, 3.88, 5.94], [9.786, 5.391, 12.73], [9.359, 0.531, 8.666], [7.016, 2.098, 5.817], [4.957, 0.007, 5.918], [5.346, 5.989, 5.368], [6.513, 0.741, 8.286], [1.21, 9.049, 7.95], [5.143, 7.518, 5.978], [9.977, 2.309, 6.286], [6.846, 7.922, 10.373], [0.197, 0.541, 12.582], [2.577, 5.732, 15.966], [9.336, 6.486, 6.001], [7.905, 10.429, 8.305], [3.725, 1.122, 10.553], [2.366, 6.455, 7.195], [0.948, 1.643, 5.951], [5.528, 0.478, 12.246], [6.179, 1.248, 9.781], [7.331, 5.355, 7.065], [1.354, 8.723, 11.968], [8.602, 1.874, 5.477], [3.502, 3.411, 9.455], [1.222, 7.476, 7.74], [6.362, 3.542, 5.416], [3.753, 7.246, 6.841], [2.174, 0.802, 6.631], [3.579, 7.062, 12.274], [5.979, 4.816, 6.346], [10.334, 9.829, 8.225], [5.356, 10.391, 7.516], [4.13, 4.898, 8.943], [1.809, 9.721, 6.602], [2.752, 6.939, 10.879], [5.484, 4.696, 11.546], [3.577, 0.885, 5.81], [9.491, 0.871, 10.242], [4.294, 5.531, 12.366], [7.955, 8.292, 13.726], [8.545, 7.534, 8.196], [8.066, 5.716, 21.767], [1.179, 5.368, 18.35], [2.814, 6.836, 22.063], [2.845, 6.992, 19.955], [2.844, 6.925, 13.723], [9.816, 1.584, 22.065], [0.488, 10.17, 18.453], [8.064, 8.243, 21.575], [8.428, 7.72, 17.573], [4.564, 4.252, 23.163], [4.556, 2.995, 21.58], [6.315, 8.208, 23.526], [2.814, 1.587, 22.065], [6.077, 0.126, 16.988], [6.316, 6.834, 22.058], [4.564, 9.501, 23.161], [2.817, 5.402, 23.593], [4.535, 4.206, 17.51], [3.802, 2.85, 15.221], [1.061, 8.242, 21.577], [4.513, 8.181, 19.397], [2.392, 0.677, 18.277], [4.479, 2.951, 19.348], [6.318, 5.4, 23.587], [1.063, 2.993, 21.582], [6.214, 1.64, 19.829], [4.598, 0.927, 15.868], [6.316, 1.584, 22.063], [9.815, 2.957, 23.535], [2.812, 8.209, 23.533], [6.315, 0.148, 23.59], [2.816, 0.15, 23.591], [4.564, 0.47, 21.771], [8.064, 2.992, 21.579], [4.136, 1.658, 17.839], [9.788, 6.022, 17.919], [8.14, 3.63, 19.661], [1.148, 3.586, 19.552], [3.098, 5.732, 17.895], [8.416, 10.31, 18.686], [6.141, 9.461, 19.322], [1.064, 9.498, 23.162], [8.065, 9.497, 23.16], [9.816, 0.147, 23.592], [3.05, 4.352, 19.526], [9.485, 1.182, 16.524], [6.294, 7.132, 20.021], [7.917, 8.205, 19.402], [9.904, 7.419, 19.786], [8.066, 0.468, 21.773], [3.129, 4.848, 14.273], [8.34, 3.024, 16.09], [9.814, 8.206, 23.529], [1.315, 8.248, 19.146], [6.113, 4.24, 19.54], [8.066, 4.25, 23.16], [9.879, 4.554, 19.718], [9.814, 5.4, 23.589], [6.84, 4.57, 16.681], [1.066, 4.249, 23.166], [2.746, 1.876, 19.974], [6.314, 2.96, 23.531], [2.92, 9.622, 19.459], [1.066, 0.466, 21.772], [1.067, 5.714, 21.773], [2.814, 2.959, 23.537], [9.817, 6.833, 22.06], [4.556, 8.244, 21.577], [0.932, 2.21, 18.078], [4.564, 5.718, 21.772], [9.755, 1.938, 19.95], [3.012, 7.828, 17.736], [5.086, 5.046, 14.689], [6.28, 2.322, 15.72], [7.943, 5.612, 18.813], [9.153, 8.541, 12.619], [9.789, 1.18, 18.312], [9.581, 9.33, 16.465], [10.006, 2.886, 12.01], [5.313, 3.802, 15.865], [7.917, 6.717, 14.17], [2.869, 10.376, 16.478], [8.173, 3.775, 14.284], [0.617, 9.099, 14.692], [6.725, 0.484, 18.549], [10.634, 9.36, 13.025], [5.088, 6.656, 17.97], [8.032, 2.369, 18.125], [4.549, 9.956, 14.432], [2.424, 8.229, 15.609], [9.512, 4.466, 16.746], [0.529, 7.712, 17.265], [6.294, 5.394, 18.158], [8.153, 5.212, 13.332], [8.228, 9.247, 14.958]]}, "run_times": ["melt and quench of 2 cells with the learned potential PET-MAD, 64 runs (167 atoms): 2,322 to 6,673 s each on 4 vCPUs (AMD EPYC, Intel Xeon).", "r²SCAN relaxation, 127 runs (167 atoms): 107 to 737 s each on 16 vCPUs (AMD EPYC, Intel Xeon).", "HSE06 single point, 4 runs (167 atoms): 471 to 529 s each on 16 vCPUs (AMD EPYC)."]}